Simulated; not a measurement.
{"formula": "CuAlSe2", "space_group": "P4_2/m", "property": "band gap under pressure", "method": {"name": "r²SCAN+rVV10, from cells of slightly less and more volume with the shape and atoms relaxed, at 0 K", "program": "dft", "known_error": "In our tests of r²SCAN on nine mostly stiff crystals without moments, the gap's dE/d ln V was on average 1.0 eV from the measured one and its dE/dP 7 meV per GPa, though a soft crystal's error per GPa can be many times that."}, "notes": ["The remaining notes are on the crystal's structure and ground state.", "r²SCAN+rVV10 puts Cu's and Ag's filled d levels too high, so such a compound's gap is typically 0.6 to 1.1 eV too narrow, and can close."], "structure": {"cell": {"a": 5.724, "c": 6.099}, "sites": [["Cu", "2c", 0, 0.5, 0], ["Al", "2e", 0, 0, 0.25], ["Se", "4j", 0.2593, 0.2017, 0]], "relaxed_in": "r²SCAN+rVV10", "starting_structure": "a calculated one from the Open Quantum Materials Database"}, "values": {"gap_slope_with_pressure_meV_per_GPa": -195, "gap_slope_with_log_volume_eV": 3.4, "least_direct_gap_slope_with_log_volume_eV": 1.73, "hydrostatic_bulk_modulus_GPa": 17.4}, "measured": ["Measured on CuAlSe2 (chalcopyrite, I-42d): bulk modulus 84 GPa."], "ground_state": {"method": "r²SCAN+rVV10", "program": "dft", "energy_above_hull_meV_per_atom": 147, "band_gap_eV": 2.52, "magnetic_order": "none"}, "notes_on_the_results": {"notes": ["With 2% less and more volume (steps of 0.02 in ln V), and the shape and atoms relaxed, the pressure changes by +0.37 and −0.32 GPa, which is a bulk modulus of 17.4 GPa. Each 1% of volume changes a by 0.39% and c by 0.23%.", "The r²SCAN+rVV10 gap changes by −69 meV when squeezed and by +67 meV when stretched, so dE/d ln V is 3.40 eV and dE/dP is −195.4 meV per GPa.", "The least direct gap changes by −35 meV when squeezed and by +35 meV when stretched, so its dE/d ln V is 1.73 eV and its dE/dP is −99.7 meV per GPa.", "The remaining notes are on the crystal's structure and ground state.", "The crystal lies 147 meV per atom above another structure of this formula, a measured one (COD 1542202) in space group I-42d."]}, "run_times": {"this_property": ["r²SCAN+rVV10 relaxation in a fixed cell, 7 runs (8 atoms, 200 k-points): from 6 s (1 step) to 13 s (3 steps) on 16 vCPUs (AMD EPYC), summing to 60 s.", "r²SCAN+rVV10 single point with band energies, 3 runs (8 atoms, 48 k-points, bands at 35 k-points): 9 s each on 4 vCPUs (AMD EPYC), summing to 27 s.", "Together these used 18 vCPU-minutes."]}}